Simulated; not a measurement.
{"formula": "TeI4", "space_group": "I4_1/amd", "property": "relaxed structure and ground state", "method": {"name": "revPBE", "program": "dft", "in_general": "The crystal is relaxed with density functional theory in a plane-wave PAW code, using revPBE, a GGA functional, with spin. DFT starts from a learned potential's guess (PET-MAD or PET-OMat) where that lies near the starting structure, and from the starting structure too where the guess goes far. A few collinear magnetic orders are tried wherever a moment survives, and the relaxation keeps the starting symmetry unless such an order lowers it. All this is at 0 K, for perfectly ordered crystals, without zero-point energy, spin–orbit coupling, a Hubbard U or long-range dispersion forces.", "caveats": ["Spin–orbit coupling, which is left out, may narrow this gap. In our tests on 207 iodides, pooled over methods from PBE and r²SCAN to hybrids and G₀W₀, it took 0.2 eV off the gap in the median, and up to 0.5."]}, "caution": "Some of these results are doubtful; see the notes after them.", "structure": {"origin_choice": 2, "cell": {"a": 22.106, "c": 13.681}, "sites": [["Te", "16h", 0, 0.1367, 0.2458], ["I", "16h", 0, 0.1513, 0.488], ["I", "16h", 0, 0.1455, 0.0411], ["I", "32i", 0.0941, 0.0518, 0.2568]], "relaxed_in": "revPBE", "starting_structure": "a calculated one from the Materials Project", "before_relaxation": {"space_group": "I4_1/amd", "origin_choice": 2, "cell": {"a": 17.337, "c": 12.095}, "sites": [["Te", "16h", 0, 0.1116, 0.23], ["I", "16h", 0, 0.124, 0.5014], ["I", "16h", 0, 0.1259, 0.0015], ["I", "32i", 0.1201, 0.0045, 0.2399]]}}, "values": {"volume_Å3_per_atom": 83.57, "density_g_per_cm3": 2.52, "formation_energy_eV_per_atom": -0.142, "band_gap_eV": 2.05, "least_direct_gap_eV": 2.05, "magnetic_order": "none"}, "notes_on_the_results": {"notes": ["Relaxed TeI₄: space group I4_1/amd, 40 atoms in the primitive cell, 83.57 Å³ per atom, 2.52 g/cm³", "Neighbours: Te has 6 I (3 at 2.81 and 3 at 3.33 Å). I1 has 3 Te at 3.33 Å. I2 has 1 Te at 2.81 Å. I3 has 1 Te at 2.81 Å.", "The strongest bonds, judged by their lengths, form separate Te₄I₁₆ groups, and the shortest contact between those is I–I at 5.60 Å.", "DFT ends in this structure from a learned potential's guess, which lay near the starting structure.", "Formation energy: −0.142 eV per atom, from trigonal Te (space group P3_121) and solid I₂ (space group Cmce).", "Magnetism: no moments survive from a start with parallel spins.", "Band gap (revPBE): 2.05 eV, direct, at a point near k = (0.06, 0, 0.5). The valence bands are as high at Γ, to within 0.01 eV. Spin–orbit coupling, which is left out, may narrow this gap. In our tests on 207 iodides, pooled over methods from PBE and r²SCAN to hybrids and G₀W₀, it took 0.2 eV off the gap in the median, and up to 0.5. Here k is in the reciprocal axes of the conventional cell."], "on_the_method": {"caveats": ["Its layers, chains or molecules are all but unbound in this functional, so its volume probably depends on where the relaxation stopped."]}}, "run_times": {"this_calculation": ["The learned potential PET-MAD, first guess at the structure, which DFT may not use (40 atoms): 12 s on 4 vCPUs (AMD EPYC).", "revPBE single point (40 atoms, 2×2×2 k-mesh, spin-polarised): 63 s on 4 vCPUs (AMD EPYC).", "revPBE relaxation, 3 runs (40 atoms): from 19 s (3 k-points, 2 steps) to 2.3 min (2×2×2 k-mesh, 17 steps) on 16 vCPUs, summing to 3.4 min.", "revPBE single point with band energies, 2 runs (40 atoms, 3 k-points): 60 s (bands at 22 k-points) and 82 s (bands at 27 k-points) on 16 vCPUs (AMD EPYC).", "Together these used 96 vCPU-minutes."]}}